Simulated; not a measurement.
{"what": "Modifying a surface, as before an etch: N replaced by 3 Br, on bare β-Si₃N₄(10-10)", "coverage": "1 exchange in the cell, which is 0.8 per nm², or 1/6 for each (1×1) cell of the unreconstructed face", "series": "The coverage changes, through 1, 2, 3, 4 and 6 in the cell.", "method": "Plane-wave PAW DFT in our DFT code, with a smooth cutoff centred on 570 eV, a Γ-centred 2×2 mesh, a dipole correction, and Gaussian smearing of 0.02 eV, extrapolated to zero. Slabs and gases were relaxed in r²SCAN+rVV10. RPBE, rev-vdW-DF2 and HSE06 are single points on the r²SCAN+rVV10 structures and lattice, and of those only rev-vdW-DF2 has dispersion. The cell keeps the untreated lattice, so a modified layer can be strained. Energies have no zero-point, thermal or spin–orbit terms, and none is a barrier. Each slab's energy had a search for lower electronic states, spin-polarised ones included (a lighter one in HSE06). Each gas is the lowest of a few shapes, in each functional's own lowest spin, which needn't be the measured ground state.", "starting_surface": "H₁₂N₄₈Si₃₆, over 132.4 Å². The slab was cut from the bulk crystal, with six planes of Si. Its lowest layers are held at the bulk's places, and their cut bonds are capped with H. Its top was annealed with the learned potential PET-MAD-S 1.6, and r²SCAN+rVV10 then chose among several forms. This is the cleaved face, on which half of the threefold Si atoms have sunk towards a fourth N. It has states in the gap.", "search": "Basin hopping with short anneals, on the learned potentials PET-MAD-XS and PET-MAD-S (1.6), which have no spin, tried 5,776 structures, with the added atoms on the surface, in its bonds and beneath it. The lowest structures at a neighbouring coverage (after a further search) and with other added elements were also tried here, first on a learned potential. The surface's own atoms could move, but none was added or lost beyond the exchange, which fixes only the net composition. A structure didn't count if a molecule had come off, if two like added atoms had bonded, if one lay among the held atoms, or if it stood over 6 Å above the starting top. DFT calculated 16 of them and relaxed 7, with PET-MAD-S choosing the optimiser's steps. The lowest in this cell needn't be the real surface's form, nor one that it can reach.", "known_errors": "This surface's values haven't been checked against measurements. On elemental metals, r²SCAN+rVV10 overbound 14 measured adatoms by a mean 12% of their bonds (0.41 eV), and RPBE erred by 5%. Against nine measured enthalpies of reactions among main-group gases, the bare electronic energies were off by a mean 2% (0.16 eV) in r²SCAN+rVV10, 8% in RPBE, 5% in rev-vdW-DF2 and 2% in HSE06. Against four of tungsten's fluorides, which also lack spin–orbit coupling, r²SCAN+rVV10 overbound by a mean 7% (0.9 eV). Removal energies haven't been checked against measurements, and aren't etch rates. They can jump by several eV between coverages, with how well the hole heals. Of about 1,600 whose remaining atoms another calculation also reached, a fifth were over 10% lower with the rest in its lowest known form. RPBE's removal energies can be far below the others'. In one test each on Si, TiN and HfO₂, relaxing the slabs in RPBE at its own volume raised them by 1, 5 and 19% (up to 0.65 eV), which closed under a fifth of that difference. A second search, twice as hard and from another seed, ended over 0.05 eV a cell above or below the first in 3 of 78 plain overlayers, and in 33 of 76 rebuilt layers. Those 33 differed by a median 3% of the mean reaction energy (0.04 eV), and four by over 10%. On the same structures and one k-point, VASP differed from our DFT code by a mean 0.7% in both 173 reaction energies (0.01 eV) and 100 removal energies (0.03 eV). Lower structures can still have been missed. A rebuilt layer's shift of levels depends on the structure that its search ended in, which all the methods share. In 76 such layers a second search moved it by a mean 22% (0.24 eV) in r²SCAN+rVV10, and by up to 2 eV, with a change of sign. It moved 78 plain overlayers' shifts by a mean 4%, and seven of those by 0.05 to 0.5 eV.", "lowest_structure_in_r²SCAN+rVV10": "Back bonds broken in the cell, besides those of the atoms that were exchanged: 2. Added atoms that lie beneath a neighbour: 0. New bonds among the surface's own atoms: 1 N–N. These changes count from a shifted, turned or mirrored copy of the starting surface, which is nearer to this structure.", "reaction_energies_eV (negative is downhill)": [{"reaction": "N(surface) + 3 HBr(g) → 3 Br(surface) + NH₃(g)", "mean_from_the_starting_surface": {"r²SCAN+rVV10": -7.11, "RPBE": -6.9, "rev-vdW-DF2": -7.05, "HSE06": -6.98}, "methods_on_its_sign": "they agree"}, {"reaction": "N(surface) + 3/2 Br₂(g) → 3 Br(surface) + 1/2 N₂(g)", "mean_from_the_starting_surface": {"r²SCAN+rVV10": -7.68, "RPBE": -7.52, "rev-vdW-DF2": -7.53, "HSE06": -7.51}, "methods_on_its_sign": "they agree"}], "the_modified_layer": {"about": "All in r²SCAN+rVV10, as means over each group. For the surface's own atoms, two numbers are the values before and after the modification. Bonds are judged by distance. A back bond joins two of the starting surface's atoms, other than H and terminal groups, and counts as broken once it's 25% longer or another atom has gone into it. ICOHP (more negative for a stronger covalent bond, and not a bond energy) and the bond order ICOBI come from our DFT code's own, still provisional projection, and compare only between bonds of the same elements. Bader's charges are left out where their basins are in doubt. Löwdin's depend on the projection, and show only trends.", "added_atoms": [{"atoms": "3 Br, bonded to 1 Si", "height_over_those_Å": 2.2, "Bader_charge_e": -0.72, "Löwdin_charge_e": -0.18, "Br–Si": {"length_Å": 2.203, "ICOHP_eV": -7.05, "ICOBI": 0.92}}], "lowest_and_highest_added_atom_over_the_starting_top_Å": [2.6, 2.63], "mean_distance_to_the_nearest_like_added_atom_Å": {"Br": 5.72}, "the_surface's_atoms": [{"atoms": "3 Si, bonded to 1 Br of the added atoms", "rise_Å": 0.49, "Bader_charge_e": [3.12, 3.12], "change_of_Löwdin_charge_e": -0.17, "back_bonds_an_atom": {"before": 3.0, "kept": 3.0}, "kept_back_bonds": {"to": "N", "length_Å": [1.644, 1.734], "ICOHP_eV": [-9.75, -7.94], "ICOBI": [1.032, 0.793]}}], "broken_back_bonds_in_the_cell": 2}, "levels_eV": {"about": "The edges are the highest filled and lowest empty levels on the mesh, from the vacuum over the top face. The whole slab's are often states of its untreated back, so the upper half's take only levels with a third or more of their weight above about the starting slab's middle, and can jump by 1 eV or more as a level crosses that share. They are a thin slab's, which may be surface states, and aren't the bulk's ionisation energy or electron affinity.", "edges": {"r²SCAN+rVV10": {"before": {"whole_slab": [-5.14, -3.24], "upper_half": [-5.14, -3.24]}, "after": {"whole_slab": [-6.37, -2.97], "upper_half": [-6.37, -2.97]}}, "HSE06": {"before": {"whole_slab": [-5.7, -2.94], "upper_half": [-5.7, -2.94]}, "after": {"whole_slab": [-6.92, -2.6], "upper_half": [-6.92, -2.6]}}}, "rise_of_the_vacuum_level_over_the_held_atoms'_potential": {"r²SCAN+rVV10": -0.11, "RPBE": -0.08, "rev-vdW-DF2": -0.14, "HSE06": -0.12}}, "other_structures": {"others_that_r²SCAN+rVV10_relaxed_to_within_0.01_to_0.2_eV_a_cell": 1}, "structure": {"about": "Relaxed in r²SCAN+rVV10, in Cartesian Å, and without its 36 deepest atoms.", "cell": [[11.558, 0.0, 0.0], [-1.572, 11.451, 0.0], [0.0, 0.0, 26.0]], "added": ["Br -1.00 10.98 11.01", "Br 7.87 3.35 11.00", "Br 3.35 7.26 10.98"], "others": ["Si -0.93 11.04 8.81", "Si 7.85 3.51 8.80", "Si 3.45 7.23 8.78", "N -0.26 5.18 8.40", "N 7.05 8.94 8.37", "N 4.54 11.10 8.36", "N 7.47 5.15 8.35", "N 0.72 10.75 8.31", "N 0.12 1.19 8.30", "N 3.69 1.89 8.25", "N 5.05 7.00 8.23", "Si 10.04 1.56 8.23", "N 2.50 2.94 8.23", "Si 1.25 9.17 8.22", "N 9.44 3.10 8.22", "N 2.86 8.77 8.20", "N 2.42 6.00 8.17", "N 0.14 7.93 8.15", "N 9.60 9.84 8.15", "N 6.77 2.34 8.14", "N 8.95 0.33 8.14", "N 4.80 4.35 7.91", "Si 5.91 5.62 7.85", "Si 0.73 6.28 7.72", "Si 7.22 0.67 7.72", "Si 7.92 10.14 7.71", "Si 10.00 8.19 7.68", "Si 5.16 2.67 7.65", "Si 3.08 4.50 7.64", "Si 6.04 8.16 7.37", "Si 8.48 6.27 7.37", "Si 3.87 10.00 7.34", "Si 10.48 4.24 7.34", "Si 3.22 0.45 7.31", "Si 1.14 2.26 7.31", "N 6.96 6.84 6.46", "N -0.03 3.18 6.40", "N 2.66 10.85 6.38", "N 4.92 9.00 6.35", "N 9.36 5.15 6.34", "N 2.03 1.19 6.32", "N 0.71 6.34 5.95", "N 7.27 0.62 5.95", "N 7.89 10.15 5.94", "N 10.04 8.22 5.93", "N 5.07 2.49 5.92", "N 2.88 4.42 5.92", "Si 6.14 1.52 5.00", "Si 6.75 11.06 5.00", "Si 3.95 3.42 5.00", "Si 8.94 9.15 5.00", "Si -0.43 7.24 5.00", "Si 1.76 5.33 5.00", "Si 2.61 10.73 4.63", "Si 4.80 8.82 4.63", "Si 2.00 1.19 4.63", "Si 6.99 6.91 4.63", "Si 9.18 5.00 4.63", "Si -0.19 3.10 4.63"]}, "run_times": ["r²SCAN+rVV10 relaxation of the starting surface in our DFT code, with other functionals' single points (96 atoms): 328 s on 16 vCPUs (AMD EPYC).", "r²SCAN+rVV10 relaxations of a gas in our DFT code, with other functionals' single points, 4 runs (2 to 4 atoms): 56 to 321 s each on 8 vCPUs (AMD EPYC).", "relaxations with the treatment undone, on the learned potential PET-MAD-S (1.6): 105 s on 16 vCPUs (AMD EPYC 9755).", "HSE06 single points in our DFT code, from r²SCAN+rVV10's states (96 atoms): 635 s on 32 vCPUs (Intel Xeon).", "basin hopping on the learned potentials PET-MAD-XS and PET-MAD-S (1.6), 3 runs (98 atoms): 771 to 1,257 s each on 16 vCPUs (AMD EPYC, Intel Xeon).", "r²SCAN+rVV10 relaxations of a coverage's candidates in our DFT code, with other functionals' single points, 2 runs (98 atoms): 445 to 767 s each on 16 vCPUs (AMD EPYC, Intel Xeon).", "relaxations with a learned potential, and not DFT, 2 runs (98 atoms): 1 s each on one shared H100.", "a look for atoms to remove, on the learned potential PET-MAD-S (1.6): 2 s on 16 vCPUs (Intel Xeon).", "HSE06 single points in our DFT code, from r²SCAN+rVV10's states (98 atoms): 28 s on one H100."]}